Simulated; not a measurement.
{"formula": "RhAuAl2", "space_group": "P4/mmm", "property": "Bader charges", "method": {"name": "r²SCAN, with Bader's analysis of the density", "program": "our DFT code", "known_error": "In our tests on over 100 crystals, our DFT code's and VASP's mean charges of an element differed by 0.01 e in the median, and by about 0.3 e at most, in perchlorates, where our DFT code's match a calculation with all the electrons."}, "notes": ["A Bader charge is not an oxidation state: in a salt it's usually smaller, and in an alloy it also counts how the atoms share the space.", "Our own script averages the atoms' charges, and gives any maximum of the density on a bond between two like atoms of a non-metal or metalloid to those atoms.", "Electrons between the atoms, as in an electride, count as an atom's unless the density has a maximum there.", "The values leave out spin–orbit coupling."], "values": {"mean_charges_e": {"Rh": -2.29, "Au": -1.63, "Al": 1.96}, "mean_basin_volumes_Å3": {"Rh": 22.8, "Au": 23.7, "Al": 6.0}}, "structure": {"cell": {"a": 3.011, "c": 6.45}, "sites": [["Rh", "1a", 0, 0, 0], ["Au", "1b", 0, 0, 0.5], ["Al", "2h", 0.5, 0.5, 0.228]], "relaxed_in": "r²SCAN", "starting_structure": "a calculated one from the Alexandria database"}, "ground_state": {"method": "r²SCAN", "program": "our DFT code", "energy_above_hull_meV_per_atom": 76, "magnetic_order": "none"}, "run_times": {"this_property": ["Our DFT code, r²SCAN single point with Bader charges (4 atoms, 3,388 k-points): 18 s on 4 vCPUs (AMD EPYC)."]}}